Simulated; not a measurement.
{"formula": "RbLiSO3·2H2O", "space_group": "Cm", "property": "Bader charges", "method": {"name": "r²SCAN, with Bader's analysis of the density", "program": "our DFT code", "known_error": "In our tests on over 100 crystals, our DFT code's and VASP's mean charges of an element differed by 0.01 e in the median, and by about 0.3 e at most, in perchlorates, where our DFT code's match a calculation with all the electrons."}, "notes": ["Sites are numbered by element in the order of the structure's list, and are given only where an element's atoms differ by 0.05 e or more.", "A Bader charge is not an oxidation state: in a salt it's usually smaller, and in an alloy it also counts how the atoms share the space.", "Our own script averages the atoms' charges, and gives any maximum of the density on a bond between two like atoms of a non-metal or metalloid to those atoms.", "The remaining notes are on the crystal's structure and ground state.", "The gap in r²SCAN is typically 20 to 30% too narrow, by our tests."], "structure": {"cell": {"a": 11.385, "b": 5.557, "c": 4.727, "beta": 107.81}, "sites": [["Rb", "2a", 0, 0, 0], ["Li", "2a", 0.3149, 0, 0.3651], ["H", "2a", 0.5341, 0, 0.8084], ["H", "2a", 0.5382, 0, 0.4738], ["H", "4b", 0.221, 0.1365, 0.7524], ["S", "2a", 0.7417, 0, 0.2684], ["O", "2a", 0.2019, 0, 0.6139], ["O", "2a", 0.4831, 0, 0.5985], ["O", "2a", 0.6003, 0, 0.182], ["O", "4b", 0.2743, 0.2809, 0.1101]], "relaxed_in": "r²SCAN", "starting_structure": "a calculated one from the Alexandria database"}, "values": {"mean_charges_e": {"Rb": 0.9, "Li": 0.9, "H": 0.63, "S": 2.59, "O": -1.38}, "charges_of_unlike_sites_e": {"O1": -1.29, "O2": -1.33, "O3": -1.4, "O4": -1.43}, "mean_basin_volumes_Å3": {"Rb": 27.5, "Li": 3.0, "H": 1.8, "S": 13.7, "O": 18.0}}, "ground_state": {"method": "r²SCAN", "program": "our DFT code", "energy_above_hull_meV_per_atom": 47, "magnetic_order": "none"}, "run_times": {"this_property": ["Our DFT code, r²SCAN single point with Bader charges (12 atoms, 270 k-points): 27 s on 4 vCPUs (Intel Xeon)."]}}